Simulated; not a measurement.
{"formula": "Fe2NiSi", "space_group": "F-43m", "property": "Bader charges", "method": {"name": "r²SCAN, with Bader's analysis of the density", "program": "our DFT code", "known_error": "In our tests on over 100 crystals, our DFT code's and VASP's mean charges of an element differed by 0.01 e in the median, and by about 0.3 e at most, in perchlorates, where our DFT code's match a calculation with all the electrons."}, "notes": ["Sites are numbered by element in the order of the structure's list, and are given only where an element's atoms differ by 0.05 e or more.", "A Bader charge is not an oxidation state: in a salt it's usually smaller, and in an alloy it also counts how the atoms share the space.", "Our own script averages the atoms' charges, and gives any maximum of the density on a bond between two like atoms of a non-metal or metalloid to those atoms.", "Electrons between the atoms, as in an electride, count as an atom's unless the density has a maximum there.", "The remaining notes are on the crystal's structure and ground state.", "r²SCAN puts the magnetic metals Cr, Fe and Co too low in energy beside many of their compounds, so one that has been made can seem unstable, most of all where that element is among its competing phases.", "r²SCAN can give a metal moments that are too large, or that the real one lacks, and can choose the wrong order."], "values": {"mean_charges_e": {"Fe": 0.17, "Ni": -0.36, "Si": 0.01}, "charges_of_unlike_sites_e": {"Fe1": -0.06, "Fe2": 0.41}, "mean_basin_volumes_Å3": {"Fe": 10.5, "Ni": 11.2, "Si": 12.3}}, "structure": {"cell": {"a": 5.624}, "sites": [["Fe", "4a", 0, 0, 0], ["Fe", "4c", 0.25, 0.25, 0.25], ["Ni", "4b", 0.5, 0.5, 0.5], ["Si", "4d", 0.75, 0.75, 0.75]], "relaxed_in": "r²SCAN", "starting_structure": "a calculated one from the Materials Cloud three-dimensional crystals database, as copied in the data set Massive Atomic Diversity"}, "ground_state": {"method": "r²SCAN", "program": "our DFT code", "energy_above_hull_meV_per_atom": 13, "magnetic_order": "ferromagnetic"}, "run_times": {"this_property": ["Our DFT code, r²SCAN single point with Bader charges (4 atoms, 17×17×17 k-mesh, spin-polarised): 43 s on 4 vCPUs (AMD EPYC)."]}}